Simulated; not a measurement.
{"material": "amorphous Si₁₆Se₈₄", "family": "selector and phase-change alloys", "design": {"base": "Se", "second": "Si", "second_percent": 16, "third": null, "third_percent": 0, "fourth": null, "fourth_percent": 0}, "nominal_atomic_percent": {"Se": 84.0, "Si": 16.0}, "method": "One cell of this glass, which learned potentials quenched from the melt and DFT then relaxed. One cell's values scatter about the glass's. The melts were cooled under a load, which was chosen to bring six trial glasses near their measured densities. So fast a quench leaves more disorder than a real glass has, and the composition may really crystallise or unmix. VASP then calculated the cells in r²SCAN+rVV10 at one k-point, without spin. A cell counts as relaxed if no force is over 0.15 eV/Å. A learned potential proposes how the ions follow a strain or a field, and directions in which it slides are pinned. That can leave one cell's modulus a fifth too high. The moduli are Voigt's averages, an upper bound. Neighbours are counted within 0.4 Å of the sum of their covalent radii but not across four-membered rings, and their means are over the atoms. The mean bond length averages each kind of bond's median. The formation energy is from the elements' crystals and molecules, whose runs had their own cutoff and k-meshes, with no correction. The electrons' responses are plain r²SCAN's. The spectrum is of independent electrons on a finer mesh, with the empty bands raised by HSE06's shift. Tauc's line is fitted where α is 100,000 to 400,000 per cm. The index is at 1550 nm, from that spectrum alone. The index leaves out the defects' absorption, below the Tauc gap or under 0.25 eV in r²SCAN. A nearly gapless cell's index can be a fifth from the others'.", "check_against_measurements": {"summary": "Against measurements on chalcogenide films and glasses, this method's mean error, and its root-mean-square error in a change, were: density 3% low and 4% (32 cases, and 1 with no value); Young's modulus 14% low and 20% (32 cases); index 7% high and 11% (18 cases); dielectric constant κ 4% high and 24% (8 cases, and 2 with no value); Tauc gap 22% low and 29% (27 cases). Over amorphous materials of all sorts, they were 1% high and 2% for 50 bond lengths, and 1% high and 13% for 53 coordination numbers. Between like materials the Tauc gap did no better than predicting no change. There were too few cases to judge dielectric constant κ. No formation energy or thermal conductivity was compared.", "properties": {"density": {"bar": "met", "least_change_taken_as_resolved": "10%"}, "Young's modulus": {"bar": "missed, with an error in a change of 20%, against a bar of 13% and 44% for predicting no change", "least_change_taken_as_resolved": "22%"}, "refractive index": {"bar": "missed, with an error in a change of 11%, against a bar of 3.5% and 22% for predicting no change", "least_change_taken_as_resolved": "13%"}, "mean bond length": {"bar": "missed, with an error in a change of 2.7% among films, against a bar of 2% and 22% for predicting no change", "least_change_taken_as_resolved": "4%"}, "mean coordination number": {"bar": "missed, with an error in a change of 13% (15% among films), against a bar of 10% and 69% for predicting no change", "least_change_taken_as_resolved": "17%"}}, "failed": {"Tauc gap, between like materials": "an error in a change of 29%, against a bar of 9% and 24% for predicting no change"}}, "atoms_in_the_cell": {"Se": 84, "Si": 16}, "density_g_per_cm3": 3.71, "youngs_modulus_gpa": 10.078, "mean_coordination": 2.32, "mean_bond_length_angstrom": 2.32, "formation_energy_ev_per_atom": -0.156, "bulk_modulus_gpa": 8.525, "shear_modulus_gpa": 3.867, "failures": [], "structure_from_the_learned_potential": {"cubic_cell_side_angstrom": 14.677, "positions_angstrom": {"Se": [[13.131, 0.25, 10.409], [12.655, 12.832, 13.576], [5.688, 3.239, 4.041], [9.176, 14.531, 14.168], [9.062, 2.621, 1.41], [8.995, 1.034, 5.127], [14.218, 12.248, 2.293], [11.589, 10.557, 11.289], [0.473, 0.198, 11.774], [2.375, 4.882, 3.758], [4.088, 8.165, 12.624], [2.418, 14.421, 6.627], [6.965, 9.681, 2.486], [1.766, 6.257, 11.185], [0.099, 8.311, 7.632], [10.718, 1.225, 8.579], [2.521, 10.521, 8.871], [2.515, 1.924, 14.316], [5.022, 12.369, 4.531], [2.591, 14.252, 2.846], [13.336, 7.706, 2.735], [9.125, 13.44, 5.268], [14.602, 3.431, 9.583], [7.189, 0.806, 7.914], [3.475, 8.528, 3.776], [5.704, 14.48, 12.861], [10.853, 3.545, 9.126], [2.396, 5.06, 7.719], [6.075, 9.149, 13.54], [3.543, 2.983, 10.724], [7.568, 6.389, 3.936], [4.248, 11.479, 7.632], [2.712, 10.037, 12.348], [3.904, 4.999, 1.036], [5.755, 12.339, 9.228], [5.511, 5.557, 4.641], [5.268, 8.119, 9.315], [11.098, 6.789, 10.552], [1.13, 4.778, 12.948], [9.993, 12.873, 7.434], [10.63, 4.623, 13.444], [12.055, 10.817, 5.066], [11.095, 7.578, 2.053], [2.494, 1.918, 5.767], [8.285, 7.119, 7.638], [14.394, 8.93, 9.883], [13.564, 4.809, 4.354], [7.998, 4.792, 7.04], [3.081, 8.198, 8.591], [8.173, 9.533, 10.338], [12.016, 1.592, 12.047], [4.592, 11.948, 0.678], [10.289, 4.459, 7.059], [11.112, 9.298, 8.043], [13.903, 3.199, 6.1], [8.74, 13.431, 10.689], [13.591, 12.19, 8.344], [1.517, 10.286, 14.353], [6.374, 8.256, 7.164], [1.475, 11.336, 5.166], [14.497, 7.134, 0.765], [8.961, 10.075, 3.641], [8.148, 2.171, 11.313], [10.948, 13.373, 2.308], [0.35, 4.198, 2.684], [13.003, 14.169, 5.4], [13.643, 0.985, 0.74], [8.526, 4.245, 14.597], [1.993, 6.948, 4.773], [14.242, 8.993, 14.052], [6.341, 0.036, 1.959], [11.055, 1.945, 4.174], [13.417, 6.428, 7.401], [1.995, 10.169, 3.145], [10.557, 9.867, 1.94], [9.551, 8.294, 13.568], [9.945, 3.773, 3.362], [4.914, 4.756, 13.559], [7.581, 6.08, 11.676], [5.395, 14.644, 9.213], [4.848, 2.283, 5.982], [8.271, 12.35, 14.462], [3.852, 2.725, 1.532], [7.244, 7.418, 1.869]], "Si": [[4.636, 13.32, 2.508], [1.964, 4.398, 9.861], [2.868, 13.104, 4.806], [7.889, 0.14, 12.293], [0.139, 4.605, 7.652], [6.254, 13.383, 0.1], [12.543, 12.621, 3.764], [7.709, 8.303, 12.218], [9.756, 6.383, 12.336], [10.38, 8.948, 10.188], [8.715, 0.759, 9.609], [12.103, 12.484, 6.639], [12.699, 10.326, 9.325], [13.427, 0.283, 13.264], [12.833, 13.534, 1.029], [3.081, 3.604, 12.879]]}}, "structure_relaxed_by_dft": {"cubic_cell_side_angstrom": 14.69, "positions_angstrom": {"Se": [[13.256, 0.404, 10.422], [12.559, 12.973, 13.534], [5.539, 3.314, 3.985], [9.165, 14.658, 14.166], [8.915, 2.659, 1.548], [8.802, 0.871, 5.119], [14.224, 12.37, 2.215], [11.767, 10.438, 11.304], [0.473, 0.457, 11.945], [2.112, 4.922, 4.184], [4.228, 8.18, 12.712], [2.555, 14.343, 6.676], [7.058, 9.694, 2.397], [1.924, 6.489, 11.22], [0.234, 8.341, 7.43], [10.701, 1.268, 8.516], [2.516, 10.483, 8.784], [2.174, 2.068, 14.352], [5.119, 12.377, 4.516], [2.678, 14.296, 2.881], [13.492, 7.718, 2.867], [9.115, 13.295, 5.307], [14.405, 3.972, 9.677], [7.121, 0.647, 7.902], [3.5, 8.475, 3.487], [5.715, 14.442, 12.832], [10.76, 3.57, 9.142], [2.402, 5.046, 7.708], [6.189, 9.27, 13.61], [3.339, 3.042, 10.736], [7.524, 6.384, 3.894], [4.306, 11.384, 7.61], [2.782, 9.968, 12.29], [3.863, 4.96, 1.091], [5.774, 12.213, 9.263], [5.433, 5.635, 4.639], [5.362, 8.208, 9.386], [11.137, 6.7, 10.605], [1.106, 5.061, 12.961], [10.056, 12.848, 7.466], [10.614, 4.569, 13.553], [12.113, 10.818, 5.049], [11.247, 7.545, 2.212], [2.592, 1.87, 5.927], [8.302, 7.135, 7.569], [14.415, 8.758, 9.703], [13.287, 4.014, 4.318], [8.063, 4.812, 6.832], [3.176, 8.145, 8.658], [8.283, 9.513, 10.413], [12.003, 1.754, 11.952], [4.641, 11.96, 0.682], [10.356, 4.567, 7.069], [11.117, 9.224, 8.041], [13.996, 2.946, 6.303], [8.806, 13.435, 10.708], [13.654, 12.127, 8.329], [1.5, 10.345, 14.226], [6.434, 8.37, 7.214], [1.549, 11.294, 5.025], [14.661, 7.127, 0.905], [9.021, 10.033, 3.62], [8.102, 2.168, 11.225], [10.902, 13.355, 2.336], [0.433, 3.919, 2.867], [13.024, 14.172, 5.39], [13.395, 1.116, 0.759], [8.453, 4.209, 14.655], [1.83, 7.189, 4.625], [14.347, 8.881, 14.074], [6.399, 0.066, 1.916], [10.854, 1.896, 4.309], [13.625, 6.501, 6.766], [2.08, 10.229, 2.956], [10.674, 9.829, 1.975], [9.706, 8.3, 13.647], [9.62, 3.722, 3.624], [4.838, 4.677, 13.64], [7.609, 6.121, 11.855], [5.404, 14.523, 9.3], [4.966, 2.282, 5.972], [8.365, 12.433, 14.464], [3.577, 2.7, 1.555], [7.219, 7.395, 1.819]], "Si": [[4.72, 13.351, 2.505], [1.899, 4.614, 9.897], [2.958, 13.088, 4.795], [7.898, 0.153, 12.265], [0.132, 4.7, 7.553], [6.307, 13.396, 0.078], [12.563, 12.633, 3.739], [7.831, 8.351, 12.344], [9.822, 6.358, 12.431], [10.473, 8.879, 10.22], [8.711, 0.719, 9.556], [12.162, 12.472, 6.638], [12.759, 10.243, 9.263], [13.312, 0.438, 13.28], [12.741, 13.614, 1.001], [2.915, 3.682, 12.904]]}}, "run_times": ["melt and quench on a learned NEP in LAMMPS, and an anneal on PET-MAD-S 1.6, 6 runs (100 atoms): 663 to 718 s each on 4 vCPUs (Intel Xeon).", "r²SCAN+rVV10 relaxation in VASP, 6 runs (100 atoms): 572 to 1,681 s each on 16 vCPUs (AMD EPYC, Intel Xeon).", "r²SCAN response to a field in VASP, 4 runs (100 atoms): 1,222 to 3,058 s each on 16 vCPUs (AMD EPYC, Intel Xeon).", "r²SCAN+rVV10 force constants in VASP, 4 runs (100 atoms): 695 to 868 s each on 16 vCPUs (AMD EPYC, Intel Xeon).", "r²SCAN+rVV10 elastic constants in VASP, 6 runs (100 atoms): 772 to 1,872 s each on 16 vCPUs (AMD EPYC, Intel Xeon).", "HSE06 levels in VASP, 4 runs (100 atoms): 186 to 275 s each on 16 vCPUs (AMD EPYC).", "r²SCAN optical spectrum in VASP, 4 runs (100 atoms): 591 to 948 s each on 16 vCPUs (AMD EPYC)."]}